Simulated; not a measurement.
{"formula": "ScMg3Au12", "space_group": "P4/mmm", "property": "plasma frequency and Fermi velocity", "method": {"name": "r²SCAN", "program": "The DFT code and BoltzTraP2 26.3.1", "known_error": "In our tests on 28 metals, its plasma frequencies missed the measured ones by 13% in the median and were mostly too high, most of all in the magnets Fe and FeSn, at 1.7 and 2.6 times the measured."}, "notes": ["BoltzTraP2 interpolated the bands from 3312 irreducible k-points. The sums over the Fermi surface are at 300 K, without spin–orbit coupling. The plasma frequency is Drude's, unscreened. All electrons are taken to have one mean free path λ, which isn't calculated. Correlations that make electrons heavier are left out."], "values": {"plasma_frequency_eV": 6.06, "rms_fermi_velocity_1e5_m_per_s": 8.44, "resistivity_times_mean_free_path_1e-16_ohm_m2": 12.0, "lowest_plasma_frequency_eV": 4.91, "highest_plasma_frequency_eV": 6.56, "resistivity_times_mean_free_path_along_best_axis_1e-16_ohm_m2": 10.7, "resistivity_times_mean_free_path_along_worst_axis_1e-16_ohm_m2": 15.9}, "structure": {"cell": {"a": 4.143, "c": 16.363}, "sites": [["Sc", "1a", 0, 0, 0], ["Mg", "1b", 0, 0, 0.5], ["Mg", "2g", 0, 0, 0.2535], ["Au", "1c", 0.5, 0.5, 0], ["Au", "1d", 0.5, 0.5, 0.5], ["Au", "2h", 0.5, 0.5, 0.2513], ["Au", "4i", 0, 0.5, 0.1262], ["Au", "4i", 0, 0.5, 0.3763]], "relaxed_in": "r²SCAN", "starting_structure": "a calculated one from the Alexandria database"}, "ground_state": {"method": "r²SCAN", "program": "dft", "energy_above_hull_meV_per_atom": 57, "magnetic_order": "none"}, "notes_on_the_results": {"notes": ["The plasma frequency is 6.56 eV in the ab plane and 4.91 along c, with a root mean square of 6.06. On their own k-mesh, these sums have 0.35 states per eV and atom at the Fermi level.", "The resistivity times λ is 10.7 × 10⁻¹⁶ Ω m² in the ab plane and 15.9 along c, with a harmonic mean of 12.0."]}, "run_times": {"this_property": ["r²SCAN single point with band energies, 18 runs (16 atoms, 196 k-points): from 7 s (bands at 40 k-points) to 62 s (bands at 552 k-points) on 16 vCPUs, summing to 13 min.", "BoltzTraP2, band interpolation and Boltzmann transport, 5 runs (16 atoms, 12 bands): from 8 s (84 irreducible k-points) to 26 s (507 irreducible k-points) on 4 vCPUs (AMD EPYC), summing to 76 s.", "BoltzTraP2, band interpolation and Boltzmann transport (16 atoms, 12 bands, 3,312 irreducible k-points): 60 s on 32 vCPUs (Intel Xeon).", "Together these used 4.1 vCPU-hours."]}}